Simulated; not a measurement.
{"series": "Ions by the loss of NMe2 from Zr(NH2)ₙ(NMe2), in the gas", "what_changes": "the number of NH2 ligands, n", "about": "These values are gathered from the members' own records, and the series may have further members that aren't given here. A pair of members is compared in the methods that have both. The methods disagree on it if two put it in opposite orders, each by more than any stated margin, and it's otherwise too close to tell if one is within that margin. Signs are counted likewise. A percentage is null where the mean size is within the margin. Agreement between methods doesn't show that they're right.", "quantities": [{"quantity": "the threshold at 0 K of dissociative attachment, with the electron on what is lost, in eV", "methods_and_checks": ["A threshold is the least energy that an electron has to bring for the parts at rest, with no barrier or resonance calculated, and a negative one means that the step gives out energy. Single points in PySCF, in a triple-zeta basis with diffuse functions (quadruple zeta for CCSD(T)), on ωB97X-D3(BJ) structures, with a shared spin–orbit shift and, unless the value is vertical, zero-point energy. A member may never have been made. Each ion has the lowest form that any start reached. Other isomers weren't searched for, and may lie lower. Thresholds of attachment aren't checked against measurements."], "members": [{"member": "e⁻ + Zr(NMe2) → Zr + NMe2⁻", "note": "The methods disagree on the spin of Zr(NMe2): the quartet is lower in r²SCAN-D4, by up to 0.06 eV. The relaxed Zr(NMe2) is taken as the doublet in every method. One determinant may give only part of the spin–orbit lowering of the free Zr, so thresholds that produce it may be too high.", "ωB97M-V": 2.96, "PBE0-D3(BJ)": 3.11, "r²SCAN-D4": 3.01, "B2GP-PLYP-D3(BJ)": 3.08, "CCSD(T)": 3.12}, {"member": "e⁻ + Zr(NH2)(NMe2) → Zr(NH2) + NMe2⁻", "note": "The methods disagree on the spin of Zr(NH2)(NMe2): the triplet is lower in PBE0-D3(BJ) and r²SCAN-D4, by up to 0.04 eV. The relaxed Zr(NH2)(NMe2) is taken as the singlet in every method. The methods disagree on the spin of Zr(NH2): the quartet is lower in PBE0-D3(BJ) and r²SCAN-D4, by up to 0.06 eV. The relaxed Zr(NH2) is taken as the doublet in every method. Its own record has more doubts.", "ωB97M-V": 3.24, "PBE0-D3(BJ)": 3.43, "r²SCAN-D4": 3.38, "B2GP-PLYP-D3(BJ)": 3.4, "CCSD(T)": 3.29}, {"member": "e⁻ + Zr(NH2)2(NMe2) → Zr(NH2)2 + NMe2⁻", "note": "The methods disagree on the spin of Zr(NH2)2: the triplet is lower in PBE0-D3(BJ) and r²SCAN-D4, by up to 0.05 eV. The relaxed Zr(NH2)2 is taken as the singlet in every method. In ωB97M-V, Zr(NH2)2 is a mixture of spins (⟨S²⟩ is 0.58, against 0.00 for a pure singlet), and no energy is corrected for that.", "ωB97M-V": 3.49, "PBE0-D3(BJ)": 3.55, "r²SCAN-D4": 3.49, "B2GP-PLYP-D3(BJ)": 3.69, "CCSD(T)": 3.6}, {"member": "e⁻ + Zr(NH2)3(NMe2) → Zr(NH2)3 + NMe2⁻", "ωB97M-V": 3.26, "PBE0-D3(BJ)": 3.18, "r²SCAN-D4": 3.08, "B2GP-PLYP-D3(BJ)": 3.37, "CCSD(T)": 3.31}], "agreement": {"margin": 0.05, "all methods": {"on_each_member's_sign": {"agree": 4, "disagree": 0}, "on_each_pair's_order": {"agree": 5, "disagree": 0, "too_close_to_tell": 1}}, "PBE0-D3(BJ) against ωB97M-V": {"on_each_member's_sign": {"agree": 4, "disagree": 0}, "on_each_pair's_order": {"agree": 5, "disagree": 0, "too_close_to_tell": 1}, "mean_difference": 0.08, "mean_absolute_difference_as_percent_of_the_mean_size": 3.7, "mean_absolute_difference_in_changes_between_members_as_percent_of_their_mean_size": 55.9}, "r²SCAN-D4 against ωB97M-V": {"on_each_member's_sign": {"agree": 4, "disagree": 0}, "on_each_pair's_order": {"agree": 5, "disagree": 0, "too_close_to_tell": 1}, "mean_difference": 0.0025, "mean_absolute_difference_as_percent_of_the_mean_size": 2.9, "mean_absolute_difference_in_changes_between_members_as_percent_of_their_mean_size": 62.7}, "B2GP-PLYP-D3(BJ) against ωB97M-V": {"on_each_member's_sign": {"agree": 4, "disagree": 0}, "on_each_pair's_order": {"agree": 5, "disagree": 0, "too_close_to_tell": 1}, "mean_difference": 0.147, "mean_absolute_difference_as_percent_of_the_mean_size": 4.6, "mean_absolute_difference_in_changes_between_members_as_percent_of_their_mean_size": 19.3}, "CCSD(T) against ωB97M-V": {"on_each_member's_sign": {"agree": 4, "disagree": 0}, "on_each_pair's_order": {"agree": 5, "disagree": 0, "too_close_to_tell": 1}, "mean_difference": 0.0925, "mean_absolute_difference_as_percent_of_the_mean_size": 2.9, "mean_absolute_difference_in_changes_between_members_as_percent_of_their_mean_size": 24.2}}}, {"quantity": "the threshold at 0 K of dissociative ionisation, in eV", "methods_and_checks": ["A threshold is the least energy that an electron has to bring for the parts at rest, with no barrier or resonance calculated, and a negative one means that the step gives out energy. Single points in PySCF, in a triple-zeta basis with diffuse functions (quadruple zeta for CCSD(T)), on ωB97X-D3(BJ) structures, with a shared spin–orbit shift and, unless the value is vertical, zero-point energy. A member may never have been made. Each ion has the lowest form that any start reached. Other isomers weren't searched for, and may lie lower. The check that follows covers only the members that are marked as within it. On 16 measured thresholds of dissociative ionisation (of halomethanes, three hydrides and three carbonyls), ωB97M-V is off by a mean of 0.25 eV (2.1%), which passes the limit of 3% that was set beforehand, as do its trends."], "members": [{"member": "e⁻ + Zr(NMe2) → Zr⁺ + NMe2 + 2 e⁻", "note": "The methods disagree on the spin of Zr(NMe2): the quartet is lower in r²SCAN-D4, by up to 0.06 eV. The relaxed Zr(NMe2) is taken as the doublet in every method. One determinant may give only part of the spin–orbit lowering of the free Zr⁺, so thresholds that produce it may be too high.", "ωB97M-V": 9.98, "PBE0-D3(BJ)": 9.83, "r²SCAN-D4": 9.77, "B2GP-PLYP-D3(BJ)": 10.06, "CCSD(T)": 10.25}, {"member": "e⁻ + Zr(NH2)(NMe2) → Zr(NH2)⁺ + NMe2 + 2 e⁻", "note": "The methods disagree on the spin of Zr(NH2)(NMe2): the triplet is lower in PBE0-D3(BJ) and r²SCAN-D4, by up to 0.04 eV. The relaxed Zr(NH2)(NMe2) is taken as the singlet in every method. In ωB97M-V, Zr(NH2)(NMe2) is a mixture of spins (⟨S²⟩ is 0.56, against 0.00 for a pure singlet), and no energy is corrected for that.", "ωB97M-V": 9.78, "PBE0-D3(BJ)": 9.72, "r²SCAN-D4": 9.66, "B2GP-PLYP-D3(BJ)": 9.87, "CCSD(T)": 10.03}, {"member": "e⁻ + Zr(NH2)2(NMe2) → Zr(NH2)2⁺ + NMe2 + 2 e⁻", "ωB97M-V": 9.93, "PBE0-D3(BJ)": 9.87, "r²SCAN-D4": 9.81, "B2GP-PLYP-D3(BJ)": 10.06, "CCSD(T)": 10.16}, {"member": "e⁻ + Zr(NH2)3(NMe2) → Zr(NH2)3⁺ + NMe2 + 2 e⁻", "ωB97M-V": 9.45, "PBE0-D3(BJ)": 9.3, "r²SCAN-D4": 9.22, "B2GP-PLYP-D3(BJ)": 9.57, "CCSD(T)": 9.64}], "agreement": {"margin": 0.05, "all methods": {"on_each_member's_sign": {"agree": 4, "disagree": 0}, "on_each_pair's_order": {"agree": 5, "disagree": 0, "too_close_to_tell": 1}}, "PBE0-D3(BJ) against ωB97M-V": {"on_each_member's_sign": {"agree": 4, "disagree": 0}, "on_each_pair's_order": {"agree": 5, "disagree": 0, "too_close_to_tell": 1}, "mean_difference": -0.105, "mean_absolute_difference_as_percent_of_the_mean_size": 1.1, "mean_absolute_difference_in_changes_between_members_as_percent_of_their_mean_size": 20.7}, "r²SCAN-D4 against ωB97M-V": {"on_each_member's_sign": {"agree": 4, "disagree": 0}, "on_each_pair's_order": {"agree": 5, "disagree": 0, "too_close_to_tell": 1}, "mean_difference": -0.17, "mean_absolute_difference_as_percent_of_the_mean_size": 1.7, "mean_absolute_difference_in_changes_between_members_as_percent_of_their_mean_size": 24.1}, "B2GP-PLYP-D3(BJ) against ωB97M-V": {"on_each_member's_sign": {"agree": 4, "disagree": 0}, "on_each_pair's_order": {"agree": 5, "disagree": 0, "too_close_to_tell": 1}, "mean_difference": 0.105, "mean_absolute_difference_as_percent_of_the_mean_size": 1.1, "mean_absolute_difference_in_changes_between_members_as_percent_of_their_mean_size": 10.3}, "CCSD(T) against ωB97M-V": {"on_each_member's_sign": {"agree": 4, "disagree": 0}, "on_each_pair's_order": {"agree": 5, "disagree": 0, "too_close_to_tell": 1}, "mean_difference": 0.235, "mean_absolute_difference_as_percent_of_the_mean_size": 2.4, "mean_absolute_difference_in_changes_between_members_as_percent_of_their_mean_size": 14.9}}}, {"quantity": "the threshold at 0 K of dissociative attachment, with the electron on what remains, in eV", "methods_and_checks": ["A threshold is the least energy that an electron has to bring for the parts at rest, with no barrier or resonance calculated, and a negative one means that the step gives out energy. Single points in PySCF, in a triple-zeta basis with diffuse functions (quadruple zeta for CCSD(T)), on ωB97X-D3(BJ) structures, with a shared spin–orbit shift and, unless the value is vertical, zero-point energy. A member may never have been made. Each ion has the lowest form that any start reached. Other isomers weren't searched for, and may lie lower. Thresholds of attachment aren't checked against measurements."], "members": [{"member": "e⁻ + Zr(NMe2) → Zr⁻ + NMe2", "note": "The methods disagree on the spin of Zr(NMe2): the quartet is lower in r²SCAN-D4, by up to 0.06 eV. The relaxed Zr(NMe2) is taken as the doublet in every method. One determinant may give only part of the spin–orbit lowering of the free Zr⁻, so thresholds that produce it may be too high.", "ωB97M-V": 3.13, "PBE0-D3(BJ)": 2.9, "r²SCAN-D4": 2.74, "B2GP-PLYP-D3(BJ)": 3.35, "CCSD(T)": 3.32}, {"member": "e⁻ + Zr(NH2)(NMe2) → Zr(NH2)⁻ + NMe2", "note": "The methods disagree on the spin of Zr(NH2)(NMe2): the triplet is lower in PBE0-D3(BJ) and r²SCAN-D4, by up to 0.04 eV. The relaxed Zr(NH2)(NMe2) is taken as the singlet in every method. In ωB97M-V, Zr(NH2)(NMe2) is a mixture of spins (⟨S²⟩ is 0.56, against 0.00 for a pure singlet), and no energy is corrected for that. Its own record has more doubts.", "ωB97M-V": 3.28, "PBE0-D3(BJ)": 3.25, "r²SCAN-D4": 3.2, "B2GP-PLYP-D3(BJ)": 3.47, "CCSD(T)": 3.35}, {"member": "e⁻ + Zr(NH2)2(NMe2) → Zr(NH2)2⁻ + NMe2", "note": "In the reference determinant of B2GP-PLYP-D3(BJ), Zr(NH2)2⁻ is a mixture of spins (⟨S²⟩ is 0.95, against 0.75 for a pure doublet), which makes B2GP-PLYP-D3(BJ) less sure.", "ωB97M-V": 3.46, "PBE0-D3(BJ)": 3.5, "r²SCAN-D4": 3.48, "B2GP-PLYP-D3(BJ)": 3.64, "CCSD(T)": 3.49}, {"member": "e⁻ + Zr(NH2)3(NMe2) → Zr(NH2)3⁻ + NMe2", "ωB97M-V": 3.64, "PBE0-D3(BJ)": 3.55, "r²SCAN-D4": 3.49, "B2GP-PLYP-D3(BJ)": 3.63, "CCSD(T)": 3.52}], "agreement": {"margin": 0.05, "all methods": {"on_each_member's_sign": {"agree": 4, "disagree": 0}, "on_each_pair's_order": {"agree": 4, "disagree": 0, "too_close_to_tell": 2}}, "PBE0-D3(BJ) against ωB97M-V": {"on_each_member's_sign": {"agree": 4, "disagree": 0}, "on_each_pair's_order": {"agree": 5, "disagree": 0, "too_close_to_tell": 1}, "mean_difference": -0.0775, "mean_absolute_difference_as_percent_of_the_mean_size": 2.9, "mean_absolute_difference_in_changes_between_members_as_percent_of_their_mean_size": 50.9}, "r²SCAN-D4 against ωB97M-V": {"on_each_member's_sign": {"agree": 4, "disagree": 0}, "on_each_pair's_order": {"agree": 5, "disagree": 0, "too_close_to_tell": 1}, "mean_difference": -0.15, "mean_absolute_difference_as_percent_of_the_mean_size": 4.7, "mean_absolute_difference_in_changes_between_members_as_percent_of_their_mean_size": 76.0}, "B2GP-PLYP-D3(BJ) against ωB97M-V": {"on_each_member's_sign": {"agree": 4, "disagree": 0}, "on_each_pair's_order": {"agree": 5, "disagree": 0, "too_close_to_tell": 1}, "mean_difference": 0.145, "mean_absolute_difference_as_percent_of_the_mean_size": 4.4, "mean_absolute_difference_in_changes_between_members_as_percent_of_their_mean_size": 40.9}, "CCSD(T) against ωB97M-V": {"on_each_member's_sign": {"agree": 4, "disagree": 0}, "on_each_pair's_order": {"agree": 4, "disagree": 0, "too_close_to_tell": 2}, "mean_difference": 0.0425, "mean_absolute_difference_as_percent_of_the_mean_size": 3.0, "mean_absolute_difference_in_changes_between_members_as_percent_of_their_mean_size": 56.7}}}]}